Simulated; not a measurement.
{"formula": "ScPtGaSi", "space_group": "C2/m", "property": "optical response and colour of a metal", "method": {"name": "r²SCAN", "program": "dft", "known_error": "In our tests on 21 metals, its reflectance near 633 nm missed the measured one by 4 percentage points in the median, but by 19 to 28 in copper, TiN and AuAl₂, and in an earlier test by 38 in VN."}, "notes": ["The spectrum is that of independent particles, without local fields or spin–orbit coupling. The free electrons' damping isn't calculated, but taken as 0.1 eV. The transitions between bands are smeared by 0.1 eV, and their lifetimes, which would smooth peaks and dips, are left out.", "A reflectance is a flat surface's at normal incidence, and the colour is that of its mirror reflection in daylight. They and ε are means over polarisations. The film is free-standing and has that mean ε, and the sunlight is AM1.5G. The sphere is far smaller than the wavelength, and a value for a range is a mean over photon energy.", "The lowest plasmon is taken as the first energy at which ε₁ rises through zero with an ε₂ under 2, or under 5 if that zero is sharp. The strongest peak of energy loss can lie far higher. Over 8 eV ε₁ often grazes zero, so the plasmon can be many eV wide, and another zero could have counted. Its energy hasn't been tested against measurement."], "values": {"unscreened_plasma_energy_of_free_electrons_eV": 3.69, "least_unscreened_plasma_energy_over_polarisations_eV": 3.46, "polarisation_of_plasmon_and_onset": "in the direction in which the crystal conducts best", "lowest_plasmon_eV": 17.01, "interband_onset_eV": null, "reflectance_percent": {"450 nm": 51, "550 nm": 52, "633 nm": 55, "650 nm": 55}, "permittivity_at_633_nm": {"ε1": 5.2, "ε2": 25}, "interband_ε2": {"0.5 eV": 24, "0.75 eV": 24, "1 eV": 21, "1.25 eV": 25, "1.5 eV": 26, "2 eV": 24, "3 eV": 17, "5 eV": 10}, "colour_CIELAB": {"L*": 78, "a*": 1, "b*": 2, "C*": 2}, "sunlight_absorbed_by_an_opaque_piece_percent": 47, "daylight_through_a_10_nm_film_percent": 21, "width_of_hyperbolic_range_eV": 0.0, "absorption_of_a_small_sphere_in_water_um2_per_um3": {"400 to 700 nm": 12, "700 to 1350 nm": 4.0}, "mean_interband_ε2_from_800_to_2500_nm": 24}, "structure": {"cell": {"a": 9.676, "b": 4.159, "c": 6.443, "beta": 91.68}, "sites": [["Sc", "4i", 0.0798, 0, 0.2558], ["Pt", "4i", 0.2062, 0, 0.7273], ["Ga", "4i", 0.3718, 0, 0.0462], ["Si", "4i", 0.3789, 0, 0.4488]], "relaxed_in": "r²SCAN", "starting_structure": "a calculated one from the Open Quantum Materials Database"}, "ground_state": {"method": "r²SCAN", "program": "dft", "energy_above_hull_meV_per_atom": 43, "magnetic_order": "none"}, "notes_on_the_results": {"notes": ["The free electrons' plasma energy is 3.69 eV (4.0 at 32° from a, 3.6 along b and 3.5 at 34° from c). The plasmon is given for light polarised in the direction in which the crystal conducts best. That polarisation's ε₁ first rises through zero at 0.62 eV, but with an ε₂ of 32 that is too damped to count as a plasmon. The lowest zero that is sharp, or has little loss, is the plasmon at 17.01 eV.", "Up to 8 eV, the mean ε₂ of the transitions between bands has a local peak of 26 at 1.4 eV. For light polarised in the direction in which the crystal conducts best, the ε₂ of the transitions between bands is already over 1 at 0.3 eV, the lowest energy that is looked at, so no onset is given. A clear window, in which it stays under 1 just above the plasmon, is looked for only where the plasmon lies under 5 eV.", "At 633 nm, by axis, ε is −2.5 + 22i at 34° from a, 8.3 + 20i along b and 9.9 + 32i at 35° from c. Depending on the polarisation, the reflectance runs from 49 to 58%, a contrast of 8 points by the unrounded values.", "The absorption of a small sphere of it in water has no strong, clear peak between 0.5 and 5 eV, but rises to 49 μm² per μm³ by 5 eV. The sphere's plasmon needs ε₁ near −3.5 and a small ε₂.", "From 1.57 eV to 5.20 eV, ε₁ is negative for one polarisation and positive for another, and that is the widest of several such stretches. But to count as hyperbolic it has to be larger in size than ε₂ in both, and no such range is 0.05 eV wide. Within that stretch it comes nearest at 3.70 eV, where ε is −3.0 + 15i at 12° from c and 2.8 + 14i along b."]}, "run_times": {"this_property": ["r²SCAN single point with independent-particle optics (8 atoms, 540 k-points, 270-point k-mesh for the optics, 107 bands, k·p interpolation between the k-points): 93 s on 4 vCPUs (AMD EPYC)."]}}